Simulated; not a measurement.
{"material": "amorphous Si₄₀Hf₃₄Al₂₆ oxide", "family": "amorphous high-κ oxides", "design": {"base": "Hf", "second": "Al", "second_percent": 26, "third": "Si", "third_percent": 40, "fourth": null, "fourth_percent": 0, "nitrogen": 0}, "nominal_atomic_percent": {"Al": 9.06, "Hf": 11.85, "O": 65.16, "Si": 13.94}, "method": "One cell of this glass, which learned potentials quenched from the melt and DFT then relaxed. One cell's values scatter about the glass's. Springs kept the hot anions from pairing. So fast a quench leaves more disorder than a real glass has, and the composition may really crystallise or unmix. VASP then calculated the cells in r²SCAN+rVV10 at one k-point, without spin. A cell counts as relaxed if no force is over 0.15 eV/Å. A learned potential proposes how the ions follow a strain or a field, and directions in which it slides are pinned. That can leave one cell's modulus a fifth too high. The moduli are Voigt's averages, an upper bound. Neighbours are counted within 1.32 times the cation's usual distance to its three nearest anions, and their means are over the cations. The mean bond length averages each kind of bond's median. The formation energy is from the elements' crystals and molecules, whose runs had their own cutoff and k-meshes, with no correction. The electrons' responses are plain r²SCAN's. The spectrum is of independent electrons on a finer mesh, with the empty bands raised by HSE06's shift. Tauc's line is fitted where α is 30,000 to 200,000 per cm, and no gap is given where it ends well below the cells' lowest transitions. The index is at 633 nm, from ε∞ in a finite field, with that spectrum's dispersion.", "check_against_measurements": {"summary": "Against measurements on dense films and bulk glasses of oxides and oxynitrides, this method's mean error, and its root-mean-square error in a change, were: density 1% low and 5% (45 cases); Young's modulus 18% low and 21% (29 cases); index 1% high and 3% (34 cases); dielectric constant κ 3% low and 37% (76 cases); Tauc gap 13% low and 23% (31 cases, and 1 with no value). Over amorphous materials of all sorts, they were 1% high and 2% for 50 bond lengths, and 1% high and 13% for 53 coordination numbers. No formation energy or thermal conductivity was compared.", "properties": {"density": {"bar": "met", "least_change_taken_as_resolved": "12%"}, "Young's modulus": {"bar": "missed, with an error in a change of 21% (23% among films), against a bar of 11% and 64% for predicting no change", "least_change_taken_as_resolved": "26%"}, "refractive index": {"bar": "missed, with an error in a change of 4.1% among films, against a bar of 3.5% and 19% for predicting no change", "least_change_taken_as_resolved": "7%"}, "dielectric constant κ": {"bar": "missed, with an error in a change of 37% (45% among films), against a bar of 15% and 90% for predicting no change", "least_change_taken_as_resolved": "57%"}, "Tauc gap": {"bar": "missed, with an error in a change of 23%, against a bar of 9% and 39% for predicting no change", "least_change_taken_as_resolved": "26%"}, "mean bond length": {"bar": "missed, with an error in a change of 2.7% among films, against a bar of 2% and 22% for predicting no change", "least_change_taken_as_resolved": "4%"}, "mean coordination number": {"bar": "missed, with an error in a change of 13% (15% among films), against a bar of 10% and 69% for predicting no change", "least_change_taken_as_resolved": "17%"}}}, "atoms_in_the_cell": {"Al": 10, "Hf": 12, "O": 67, "Si": 14}, "density_g_per_cm3": 4.558, "youngs_modulus_gpa": 86.195, "mean_coordination": 4.778, "mean_bond_length_angstrom": 1.851, "formation_energy_ev_per_atom": -3.252, "static_dielectric_constant": 7.29, "refractive_index": 1.684, "tauc_gap_ev": 6.374, "bulk_modulus_gpa": 60.113, "shear_modulus_gpa": 34.177, "electronic_dielectric_constant": 2.785, "hse06_gap_between_levels_at_gamma_ev": 6.05, "failures": [], "structure_from_the_learned_potential": {"cubic_cell_side_angstrom": 11.239, "positions_angstrom": {"Al": [[11.127, 9.205, 1.649], [9.293, 4.041, 4.404], [3.327, 3.314, 2.495], [3.907, 6.842, 10.164], [9.5, 8.9, 6.51], [5.915, 10.863, 10.834], [10.608, 0.777, 0.278], [1.799, 6.631, 1.064], [3.981, 4.476, 10.725], [7.851, 10.508, 1.54]], "Hf": [[2.579, 1.578, 9.425], [2.317, 0.555, 1.065], [3.333, 9.46, 6.082], [5.637, 2.2, 0.903], [0.979, 11.227, 6.732], [6.888, 10.237, 5.009], [7.133, 5.247, 10.778], [0.881, 3.552, 0.238], [0.036, 5.856, 6.394], [10.837, 5.88, 2.881], [8.74, 2.618, 1.909], [6.125, 8.176, 7.405]], "O": [[2.675, 9.945, 8.009], [3.125, 8.332, 10.112], [7.259, 9.642, 11.22], [1.044, 5.085, 1.682], [2.428, 10.883, 10.342], [10.117, 7.334, 6.763], [8.101, 5.057, 5.023], [8.933, 0.65, 1.259], [7.988, 7.03, 11.19], [2.642, 0.005, 5.72], [5.334, 9.698, 6.23], [10.352, 10.13, 7.536], [5.457, 3.234, 4.887], [10.247, 11.095, 10.098], [4.414, 1.92, 2.818], [2.566, 3.45, 10.21], [5.676, 5.802, 4.299], [0.263, 7.507, 1.295], [5.903, 0.626, 4.639], [1.946, 2.446, 1.864], [9.915, 8.956, 4.607], [5.259, 5.954, 10.885], [8.361, 4.974, 9.298], [7.447, 3.568, 0.641], [10.855, 4.736, 4.719], [6.907, 2.471, 8.02], [1.044, 9.167, 5.876], [5.496, 3.574, 10.074], [4.113, 5.024, 6.274], [0.493, 6.997, 4.411], [4.102, 7.622, 7.065], [4.875, 10.174, 9.633], [3.096, 10.318, 2.113], [8.561, 11.22, 5.164], [1.285, 1.413, 8.001], [2.746, 5.853, 11.088], [6.477, 7.934, 9.313], [8.866, 8.986, 9.334], [0.403, 10.812, 1.168], [7.769, 9.189, 6.663], [3.387, 4.443, 3.791], [9.45, 4.388, 2.629], [3.885, 5.741, 8.785], [0.984, 9.217, 3.189], [1.871, 6.178, 7.019], [3.387, 8.716, 4.26], [6.833, 2.324, 2.76], [9.384, 2.624, 9.079], [7.554, 7.73, 4.443], [8.331, 0.286, 8.379], [6.708, 6.556, 6.59], [4.337, 3.833, 1.135], [2.866, 7.655, 1.943], [10.451, 2.513, 0.89], [10.464, 4.614, 7.66], [9.03, 2.151, 6.551], [1.007, 1.563, 10.879], [4.342, 1.781, 8.495], [9.271, 7.02, 2.849], [7.443, 9.656, 3.12], [11.037, 0.813, 5.386], [6.359, 1.25, 10.252], [3.968, 1.292, 0.144], [9.257, 2.303, 4.043], [9.399, 9.33, 1.995], [10.864, 4.47, 10.256], [6.228, 0.172, 1.27]], "Si": [[8.414, 1.874, 8.03], [0.333, 8.588, 4.575], [5.733, 2.255, 9.102], [7.711, 8.338, 10.297], [3.294, 9.796, 9.512], [7.06, 6.257, 5.036], [2.723, 8.95, 2.841], [9.507, 1.251, 5.287], [3.455, 6.1, 7.277], [8.687, 8.441, 3.329], [9.795, 4.223, 9.069], [9.461, 10.458, 8.904], [4.625, 4.648, 4.793], [5.662, 1.998, 3.875]]}}, "structure_relaxed_by_dft": {"cubic_cell_side_angstrom": 11.22, "positions_angstrom": {"Al": [[11.114, 9.204, 1.65], [9.274, 4.032, 4.396], [3.316, 3.328, 2.484], [3.886, 6.831, 10.156], [9.476, 8.888, 6.501], [5.91, 10.843, 10.798], [10.596, 0.789, 0.286], [1.779, 6.622, 1.05], [3.964, 4.467, 10.675], [7.829, 10.499, 1.531]], "Hf": [[2.566, 1.566, 9.408], [2.322, 0.568, 1.084], [3.327, 9.44, 6.068], [5.625, 2.202, 0.889], [0.986, 11.212, 6.707], [6.869, 10.193, 5.004], [7.099, 5.234, 10.76], [0.886, 3.559, 0.236], [0.033, 5.833, 6.383], [10.817, 5.866, 2.883], [8.724, 2.618, 1.904], [6.107, 8.172, 7.414]], "O": [[2.644, 9.965, 7.989], [3.096, 8.312, 10.067], [7.259, 9.628, 11.193], [1.044, 5.082, 1.687], [2.415, 10.857, 10.348], [10.103, 7.324, 6.736], [8.102, 5.07, 5.02], [8.917, 0.655, 1.247], [7.99, 7.003, 11.199], [2.648, 0.004, 5.68], [5.32, 9.681, 6.232], [10.344, 10.115, 7.517], [5.448, 3.226, 4.868], [10.262, 11.059, 10.094], [4.388, 1.917, 2.802], [2.555, 3.44, 10.172], [5.681, 5.803, 4.282], [0.257, 7.509, 1.279], [5.887, 0.603, 4.613], [1.938, 2.46, 1.855], [9.907, 8.951, 4.609], [5.237, 5.958, 10.881], [8.331, 4.973, 9.282], [7.421, 3.562, 0.635], [10.841, 4.712, 4.713], [6.901, 2.452, 7.98], [1.064, 9.143, 5.876], [5.492, 3.581, 10.034], [4.12, 5.023, 6.263], [0.501, 6.973, 4.411], [4.082, 7.612, 7.08], [4.859, 10.15, 9.604], [3.104, 10.305, 2.125], [8.54, 11.183, 5.156], [1.259, 1.416, 7.982], [2.72, 5.831, 11.06], [6.486, 7.906, 9.316], [8.89, 8.945, 9.336], [0.412, 10.818, 1.196], [7.751, 9.175, 6.681], [3.391, 4.461, 3.771], [9.429, 4.383, 2.622], [3.872, 5.706, 8.787], [0.99, 9.187, 3.188], [1.865, 6.154, 7.011], [3.394, 8.67, 4.253], [6.811, 2.312, 2.742], [9.359, 2.619, 9.088], [7.536, 7.752, 4.458], [8.321, 0.268, 8.394], [6.685, 6.552, 6.596], [4.322, 3.823, 1.11], [2.861, 7.646, 1.911], [10.443, 2.519, 0.889], [10.446, 4.592, 7.651], [9.051, 2.116, 6.556], [1.013, 1.566, 10.863], [4.326, 1.776, 8.467], [9.256, 7.016, 2.872], [7.42, 9.648, 3.103], [11.027, 0.786, 5.336], [6.342, 1.254, 10.223], [3.95, 1.299, 0.118], [9.223, 2.295, 4.037], [9.39, 9.331, 1.997], [10.831, 4.488, 10.254], [6.204, 0.169, 1.254]], "Si": [[8.41, 1.856, 8.027], [0.339, 8.565, 4.58], [5.722, 2.256, 9.063], [7.722, 8.309, 10.297], [3.269, 9.784, 9.489], [7.052, 6.264, 5.042], [2.726, 8.926, 2.836], [9.496, 1.232, 5.268], [3.449, 6.081, 7.274], [8.679, 8.448, 3.328], [9.768, 4.223, 9.064], [9.47, 10.426, 8.901], [4.628, 4.649, 4.779], [5.641, 1.981, 3.861]]}}, "run_times": ["melt and quench on the learned potential PET-MAD-S 1.6 (with VASP's single points, to correct its pressure), 6 runs (98 to 103 atoms): 6,500 to 10,421 s each on 4 vCPUs (AMD EPYC).", "r²SCAN+rVV10 relaxation in VASP, 6 runs (98 to 103 atoms): 307 to 610 s each on 16 vCPUs (AMD EPYC, Intel Xeon).", "r²SCAN response to a field in VASP, 4 runs (98 to 103 atoms): 686 to 1,679 s each on 16 vCPUs (AMD EPYC, Intel Xeon).", "r²SCAN+rVV10 force constants in VASP, 4 runs (98 to 103 atoms): 458 to 1,043 s each on 16 vCPUs (AMD EPYC, Intel Xeon).", "r²SCAN+rVV10 elastic constants in VASP, 5 runs (98 to 103 atoms): 660 to 1,225 s each on 16 vCPUs (AMD EPYC, Intel Xeon).", "HSE06 levels in VASP, 4 runs (98 to 103 atoms): 114 to 229 s each on 16 vCPUs (AMD EPYC, Intel Xeon).", "r²SCAN optical spectrum in VASP, 4 runs (98 to 103 atoms): 361 to 1,085 s each on 16 vCPUs (AMD EPYC, Intel Xeon).", "r²SCAN+rVV10 elastic constants in VASP, with no result: 1,085 s on 16 vCPUs (Intel Xeon)."]}